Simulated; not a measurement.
{"formula": "HgSO4", "space_group": "Pmn2_1", "property": "infrared spectrum", "method": {"name": "r²SCAN, from the harmonic vibrations at Γ and the Born charges", "program": "dft", "known_error": "In our tests of r²SCAN on 200 measured infrared and Raman lines of 41 crystals, half of the frequencies were within 1.6% and nine in ten within 7%, soft ones worst, but no intensity was compared with a measurement."}, "notes": ["By symmetry, the optical modes are 7A2, seen in Raman spectra alone; and 10A1 + 6B1 + 10B2, seen in both Raman and infrared spectra.", "Only a few kinds of bond are examined in naming a mode's motion, so it may also stretch others.", "The lines are at their harmonic, transverse frequencies. Stability away from Γ wasn't calculated. Intensities are areas, averaged over directions and for a mole of the formula as it's written. A relative one has the largest as 100, and is null where symmetry forbids the line. Brackets give the direction of the field that is absorbed. Only the main shares of the kinetic energy are given.", "The values leave out spin–orbit coupling.", "The remaining notes are on the crystal's structure and ground state.", "The gap in r²SCAN is typically 20 to 30% too narrow, by our tests."], "structure": {"cell": {"a": 6.627, "b": 4.797, "c": 4.849}, "sites": [["Hg", "2a", 0, 0.1758, 0], ["S", "2a", 0, 0.6768, 0.4889], ["O", "2a", 0, 0.3734, 0.4345], ["O", "2a", 0, 0.7145, 0.7909], ["O", "4b", 0.1775, 0.8139, 0.3566]], "relaxed_in": "r²SCAN", "starting_structure": "a measured one from the Crystallography Open Database"}, "values": {"infrared_active_lines": 26, "strongest_line_cm-1": 997, "its_intensity_km_per_mol": 1511, "total_intensity_km_per_mol": 4296, "highest_polar_longitudinal_frequency_cm-1": 1188, "lines": [{"frequency_cm-1": 41, "symmetry": "A1 (∥ c)", "relative_intensity": 0, "raman_active": true, "kinetic_energy": "Hg 92%"}, {"frequency_cm-1": 43, "symmetry": "A2", "relative_intensity": null, "raman_active": true, "kinetic_energy": "Hg 84%"}, {"frequency_cm-1": 55, "symmetry": "B2 (∥ b)", "relative_intensity": 0, "raman_active": true, "kinetic_energy": "Hg 93%"}, {"frequency_cm-1": 92, "symmetry": "B2 (∥ b)", "relative_intensity": 7, "raman_active": true, "kinetic_energy": "O 55%, Hg 29%, S 17%", "motion": "shifts SO₄ groups"}, {"frequency_cm-1": 95, "symmetry": "B1 (∥ a)", "relative_intensity": 5, "raman_active": true, "kinetic_energy": "O 66%, Hg 22%"}, {"frequency_cm-1": 97, "symmetry": "A1 (∥ c)", "relative_intensity": 5, "raman_active": true, "kinetic_energy": "O 52%, Hg 29%, S 19%", "motion": "shifts SO₄ groups"}, {"frequency_cm-1": 106, "symmetry": "A2", "relative_intensity": null, "raman_active": true, "kinetic_energy": "O 100%", "motion": "turns SO₄ groups"}, {"frequency_cm-1": 121, "symmetry": "A1 (∥ c)", "relative_intensity": 0, "raman_active": true, "kinetic_energy": "O 70%, S 25%", "motion": "shifts SO₄ groups"}, {"frequency_cm-1": 140, "symmetry": "B2 (∥ b)", "relative_intensity": 0, "raman_active": true, "kinetic_energy": "O 73%, S 24%", "motion": "shifts SO₄ groups"}, {"frequency_cm-1": 151, "symmetry": "B1 (∥ a)", "relative_intensity": 0, "raman_active": true, "kinetic_energy": "O 99%", "motion": "turns SO₄ groups"}, {"frequency_cm-1": 152, "symmetry": "A2", "relative_intensity": null, "raman_active": true, "kinetic_energy": "O 82%, S 18%", "motion": "shifts SO₄ groups"}, {"frequency_cm-1": 235, "symmetry": "A1 (∥ c)", "relative_intensity": 3, "raman_active": true, "kinetic_energy": "O 85%", "motion": "turns SO₄ groups"}, {"frequency_cm-1": 238, "symmetry": "B2 (∥ b)", "relative_intensity": 3, "raman_active": true, "kinetic_energy": "O 82%", "motion": "turns SO₄ groups"}, {"frequency_cm-1": 268, "symmetry": "A2", "relative_intensity": null, "raman_active": true, "kinetic_energy": "O 74%", "motion": "stretches Hg–O"}, {"frequency_cm-1": 293, "symmetry": "B1 (∥ a)", "relative_intensity": 6, "raman_active": true, "kinetic_energy": "O 84%", "motion": "turns SO₄ groups"}, {"frequency_cm-1": 399, "symmetry": "A2", "relative_intensity": null, "raman_active": true, "kinetic_energy": "O 99%", "motion": "bends SO₄ groups"}, {"frequency_cm-1": 404, "symmetry": "B1 (∥ a)", "relative_intensity": 0, "raman_active": true, "kinetic_energy": "O 99%", "motion": "bends SO₄ groups"}, {"frequency_cm-1": 490, "symmetry": "A1 (∥ c)", "relative_intensity": 0, "raman_active": true, "kinetic_energy": "O 100%", "motion": "bends SO₄ groups"}, {"frequency_cm-1": 492, "symmetry": "B2 (∥ b)", "relative_intensity": 0, "raman_active": true, "kinetic_energy": "O 99%", "motion": "bends SO₄ groups"}, {"frequency_cm-1": 566, "symmetry": "B1 (∥ a)", "relative_intensity": 5, "raman_active": true, "kinetic_energy": "O 74%, S 26%", "motion": "bends SO₄ groups"}, {"frequency_cm-1": 569, "symmetry": "A1 (∥ c)", "relative_intensity": 3, "raman_active": true, "kinetic_energy": "O 75%, S 25%", "motion": "bends SO₄ groups"}, {"frequency_cm-1": 571, "symmetry": "B2 (∥ b)", "relative_intensity": 4, "raman_active": true, "kinetic_energy": "O 75%, S 24%", "motion": "bends SO₄ groups"}, {"frequency_cm-1": 578, "symmetry": "A2", "relative_intensity": null, "raman_active": true, "kinetic_energy": "O 78%, S 22%", "motion": "bends SO₄ groups"}, {"frequency_cm-1": 646, "symmetry": "A1 (∥ c)", "relative_intensity": 6, "raman_active": true, "kinetic_energy": "O 76%, S 24%", "motion": "bends SO₄ groups"}, {"frequency_cm-1": 648, "symmetry": "B2 (∥ b)", "relative_intensity": 5, "raman_active": true, "kinetic_energy": "O 76%, S 24%", "motion": "bends SO₄ groups"}, {"frequency_cm-1": 973, "symmetry": "B2 (∥ b)", "relative_intensity": 0, "raman_active": true, "kinetic_energy": "O 100%", "motion": "stretches S–O symmetrically"}, {"frequency_cm-1": 979, "symmetry": "A1 (∥ c)", "relative_intensity": 0, "raman_active": true, "kinetic_energy": "O 98%", "motion": "stretches S–O symmetrically"}, {"frequency_cm-1": 997, "symmetry": "B1 (∥ a)", "relative_intensity": 100, "raman_active": true, "kinetic_energy": "O 57%, S 43%", "motion": "stretches S–O antisymmetrically"}, {"frequency_cm-1": 1044, "symmetry": "A1 (∥ c)", "relative_intensity": 5, "raman_active": true, "kinetic_energy": "O 61%, S 39%", "motion": "stretches S–O antisymmetrically"}, {"frequency_cm-1": 1047, "symmetry": "A2", "relative_intensity": null, "raman_active": true, "kinetic_energy": "O 55%, S 45%", "motion": "stretches S–O antisymmetrically"}, {"frequency_cm-1": 1075, "symmetry": "A1 (∥ c)", "relative_intensity": 58, "raman_active": true, "kinetic_energy": "O 57%, S 43%", "motion": "stretches S–O antisymmetrically"}, {"frequency_cm-1": 1085, "symmetry": "B2 (∥ b)", "relative_intensity": 52, "raman_active": true, "kinetic_energy": "O 56%, S 44%", "motion": "stretches S–O antisymmetrically"}, {"frequency_cm-1": 1129, "symmetry": "B2 (∥ b)", "relative_intensity": 14, "raman_active": true, "kinetic_energy": "O 57%, S 43%", "motion": "stretches S–O antisymmetrically"}]}, "ground_state": {"method": "r²SCAN", "program": "dft", "energy_above_hull_meV_per_atom": 0, "magnetic_order": "none"}, "notes_on_the_results": {"notes": ["The Born charges, as means over directions and each element's atoms, are 2.86 for Hg, 3.98 for S and −1.71 for O. A line's dipole needn't follow from the mean Born charges, since their principal values run from −3.05 to −0.92 for O."]}, "run_times": {"this_property": ["r²SCAN DFPT Γ-point phonons, permittivity and Born charges with their ground state (12 atoms, 96 k-points, further k-points of its own for the field's response): 1.8 min on 4 vCPUs (AMD EPYC 9R45)."]}}